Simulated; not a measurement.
{"formula": "Y6SnTe5", "space_group": "C2/m", "property": "relaxed structure and formation energy", "method": {"name": "r²SCAN+rVV10", "program": "dft"}, "notes": ["A learned potential took the relaxation's first steps, and DFT finished it. No distortion of lower symmetry was looked for, except any that an order of spins or orbitals brings, so the crystal may be unstable against one.", "The values with spin–orbit coupling rest on a further run, with no atom moved. All the others leave it out.", "The hull is built from a list of measured and predicted phases of these elements, in the same method. Most of those were relaxed by a learned potential and then loosely by DFT, which in a few left the potential's cell as it was.", "In our tests the cohesive energies of 22 transition metals missed by 0.4 eV per atom on average, and a compound carries its elements' errors in proportion.", "The states at the Fermi level are averaged over about 0.1 eV.", "A label such as Y1 counts that element's sites, in the structure's order.", "The formation energy is relative to hcp Y (ferromagnetic in r²SCAN+rVV10, unlike the real metal; the moments lower that metal by about 40 meV per Y atom), grey Sn and trigonal Te.", "Our list of phases has no other structure of this formula, so none was compared."], "values": {"formation_energy_eV_per_atom": -1.496, "energy_above_hull_meV_per_atom": 6, "cohesive_energy_eV_per_atom": 5.0, "band_gap_eV": 0.0, "states_at_fermi_level_per_eV_per_atom": 0.46, "unenhanced_sommerfeld_coefficient_mJ_per_K2_per_mol_of_atoms": 1.09, "density_g_per_cm3": 6.11, "volume_Å3_per_atom": 29.22, "magnetic_order": "none", "formation_energy_with_spin_orbit_eV_per_atom": -1.489, "band_gap_with_spin_orbit_eV": 0.0, "states_at_fermi_level_with_spin_orbit_per_eV_per_atom": 0.47, "dimensions_of_bonding": 3, "is_polar": false, "nearest_neighbours_Å": {"Y–Sn": 2.99, "Y–Te": 3.08}, "neighbours": {"Y1": "1 Sn at 2.99 Å and 5 Te (2 at 3.09, 2 at 3.10 and 1 at 3.17 Å)", "Y2": "1 Sn at 2.99 Å and 5 Te (1 at 3.08, 3 at 3.09 and 1 at 3.13 Å)", "Sn": "6 Y at 2.99 Å [octahedron]", "Te1": "6 Y (4 at 3.09 and 2 at 3.17 Å)", "Te2": "6 Y at 3.09 Å", "Te3": "6 Y (2 at 3.08, 2 at 3.10 and 2 at 3.13 Å)"}, "lowest_mixture_of_other_formulas": [{"formula": "YTe", "space_group": "P6_3/mmc", "share_of_atoms": 0.5, "formation_energy_eV_per_atom": -1.578, "structure_is_by_analogy": true}, {"formula": "Y3SnTe2", "space_group": "C2/c", "share_of_atoms": 0.5, "formation_energy_eV_per_atom": -1.426, "structure_is_from": "Alexandria"}], "energy_above_that_mixture_meV_per_atom": 6}, "structure": {"cell": {"a": 7.548, "b": 13.055, "c": 7.547, "beta": 109.44}, "sites": [["Y", "4i", 0.2398, 0, 0.7543], ["Y", "8j", 0.2417, 0.162, 0.2425], ["Sn", "2a", 0, 0, 0], ["Te", "2d", 0, 0.5, 0.5], ["Te", "4g", 0, 0.3344, 0], ["Te", "4h", 0, 0.1708, 0.5]], "relaxed_in": "r²SCAN+rVV10", "before_relaxation": {"source": "a calculated one from the Alexandria database", "space_group": "C2/m", "cell": {"a": 7.58, "b": 13.111, "c": 7.604, "beta": 109.31}, "sites": [["Y", "4i", 0.2405, 0, 0.7542], ["Y", "8j", 0.242, 0.1622, 0.2422], ["Sn", "2a", 0, 0, 0], ["Te", "2d", 0, 0.5, 0.5], ["Te", "4g", 0, 0.3345, 0], ["Te", "4h", 0, 0.1705, 0.5]]}}, "notes_on_the_results": {"notes": ["Through its 5 Te, each Y shares edges with 8 Y, and corners with 9 Y (Y–Te–Y 86 to 180°). That count leaves out Sn.", "The YTe in the mixture lies 35 meV per atom below a measured form, which is in space group Fm-3m (COD 9008769).", "The relaxed crystal is itself among the listed phases, one from Alexandria.", "No lower state came from starting with parallel spins."], "on_the_method": {"known_error": "On compounds with a large volume per atom in our tests, it missed measured formation enthalpies by 0.06 eV per atom and volumes by 1.7% on average. Its competing phases and elements may have used any of our builds. Put on one zero, their energies agreed within 0.13 meV per atom in nine of ten, but about one magnetic run in fifty ended in another state."}}, "run_times": {"relaxation_and_ground_state": ["The learned potential PET-MAD, first guess at the structure, which DFT may not use (12 atoms): 13 s on 4 vCPUs (AMD EPYC).", "r²SCAN+rVV10 single point (12 atoms, 3×3×3 k-mesh, spin-polarised): 24 s on 4 vCPUs (AMD EPYC).", "r²SCAN+rVV10 single point, 4 runs (12 atoms): from 8 s (96 k-points, light settings) to 16 s (256 k-points) on 16 vCPUs (AMD EPYC), summing to 47 s.", "r²SCAN+rVV10 relaxation (12 atoms, 5×5×5 k-mesh, 4 steps): 15 s on 16 vCPUs (AMD EPYC).", "r²SCAN+rVV10 single point with band energies (12 atoms, 135 k-points, bands at 192 k-points): 28 s on 16 vCPUs (AMD EPYC).", "r²SCAN+rVV10 single point with density of states (12 atoms, 63 k-points, 504-point k-mesh for the density of states): 19 s on 16 vCPUs (AMD EPYC).", "r²SCAN+rVV10+SOC single point with density of states (12 atoms, 63 k-points, 504-point k-mesh for the density of states): 62 s on 16 vCPUs (AMD EPYC).", "Together these used 48 vCPU-minutes."]}}